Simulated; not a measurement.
{"formula": "ZrAl2Si", "space_group": "I4/mmm", "property": "plasma frequency and Fermi velocity", "method": {"name": "r²SCAN", "program": "The DFT code and BoltzTraP2 26.3.1", "known_error": "In our tests on 28 metals, its plasma frequencies missed the measured ones by 13% in the median and were mostly too high, most of all in the magnets Fe and FeSn, at 1.7 and 2.6 times the measured."}, "notes": ["BoltzTraP2 interpolated the bands from 278 irreducible k-points. The sums over the Fermi surface are at 300 K, without spin–orbit coupling. The plasma frequency is Drude's, unscreened. All electrons are taken to have one mean free path λ, which isn't calculated. Correlations that make electrons heavier are left out."], "values": {"plasma_frequency_eV": 4.79, "rms_fermi_velocity_1e5_m_per_s": 6.05, "resistivity_times_mean_free_path_1e-16_ohm_m2": 13.6, "lowest_plasma_frequency_eV": 4.48, "highest_plasma_frequency_eV": 5.35, "resistivity_times_mean_free_path_along_best_axis_1e-16_ohm_m2": 11.5, "resistivity_times_mean_free_path_along_worst_axis_1e-16_ohm_m2": 14.9}, "structure": {"cell": {"a": 3.84, "c": 9.042}, "sites": [["Zr", "2a", 0, 0, 0], ["Al", "4d", 0, 0.5, 0.25], ["Si", "2b", 0, 0, 0.5]], "relaxed_in": "r²SCAN", "starting_structure": "a calculated one from the Alexandria database"}, "ground_state": {"method": "r²SCAN", "program": "dft", "energy_above_hull_meV_per_atom": 43, "magnetic_order": "none"}, "notes_on_the_results": {"notes": ["The plasma frequency is 4.48 eV in the ab plane and 5.35 along c, with a root mean square of 4.79. On their own k-mesh, these sums have 0.40 states per eV and atom at the Fermi level.", "The resistivity times λ is 14.9 × 10⁻¹⁶ Ω m² in the ab plane and 11.5 along c, with a harmonic mean of 13.6."]}, "run_times": {"this_property": ["r²SCAN single point with band energies, 3 runs (4 atoms, 600 k-points): from 7 s (bands at 108 k-points) to 8 s (bands at 320 k-points) on 4 vCPUs (AMD EPYC), summing to 23 s.", "BoltzTraP2, band interpolation and Boltzmann transport, 2 runs (4 atoms, 3 bands): 6 s (108 irreducible k-points) and 6 s (278 irreducible k-points) on 4 vCPUs (AMD EPYC).", "Together these used 2.3 vCPU-minutes."]}}